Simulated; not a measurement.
{"material": "amorphous SiO₂/largely crystalline HfO₂ with an oxide layer of 75% La and 25% Mg", "family": "dipole layers between amorphous silica and largely crystalline hafnia", "design": {"dopant": "La", "codopant": "Mg", "share": 25}, "added_cations_1e14_per_cm2": {"La": 5.44, "Mg": 1.81}, "method": "Learned potentials made this structure. NEP89 quenched the two films, and PET-MAD relaxed them, and then, with every mass set to 25 u, melted the middle of the stack at 5000 K, held it at 3200 K for 4.5 ps, cooled it to 1400 K in 9 ps and then to 100 K, and relaxed it. r²SCAN at 500 eV (PAW, Γ point, dipole correction) then relaxed it for up to 12 steps, towards 0.12 eV/Å. Atoms tagged 0 stayed where the potentials put them, and those tagged 2 moved as one body. The undoped stacks' and crystalline oxides' values were calculated beforehand in the DFT code, with the same PAW files. A threshold shift is the vacuum step of a blank, which is the same stack with a layer of HfO₂, less this stack's.", "check_against_measurements": "This method missed its check: for six elements, differences between mean shifts were 0.32 V off, where 0.25 was allowed and predicting no change gives 0.44. That supports a large change's direction, and not its size. The other quantities are unchecked.", "limits": "There is no silicon channel, gate metal or fixed charge, and the layer was put at the interface by hand. The potentials have no explicit long-range electrostatics. PET-MAD's energies favour large dipoles more than r²SCAN's do, so it probably exaggerates differences between layers. The slab's free faces can set its gap. The melt's height is fixed by an assumed volume for each oxide, which the added thickness mostly repeats.", "note": "This is one small glass. Its step scatters from glass to glass by 0.6 to 1.2 V, depending on the layer, so only the mean of many is a prediction. A state's shares are as the DFT code divides it among the atoms, and another division would give other shares.", "zero_of_the_shifts": "The blank only adds HfO₂ to HfO₂, which should shift nothing, yet its vacuum step lies 0.26 ± 0.05 V from that of the stack with no layer, for an unknown cause. So the zero of these shifts is unsure by about that much, and those from the blank were mostly more negative than the measured ones.", "threshold_shift_of_all_cells_V": {"mean": -0.544, "standard_error": 0.069, "cells": 126, "mean_from_the_stack_with_no_layer": -0.279}, "r2SCAN": {"vacuum_step_hafnia_less_silica_eV": -1.212, "slab_gap_eV": 3.973, "highest_filled_state_shares": {"O": 0.96, "Si": 0.0, "Hf": 0.04, "La": 0.0, "Mg": 0.0}, "lowest_empty_state_shares": {"O": 0.45, "Si": 0.0, "Hf": 0.47, "La": 0.07, "Mg": 0.0}, "threshold_shift_V": -0.787, "largest_force_left_eV_per_angstrom": 0.103, "dopants": {"La": {"effective_coordination_number": 5.68, "oxygen_bond_angstrom": 2.45, "share_of_its_oxygens_on_Si": 0.31, "share_of_its_oxygens_on_Hf": 0.76}, "Mg": {"effective_coordination_number": 4.33, "oxygen_bond_angstrom": 2.046, "share_of_its_oxygens_on_Si": 0.12, "share_of_its_oxygens_on_Hf": 0.88}}, "Si_O_Si_bridges": 43, "oxygens_on_one_Si": 10, "O_O_bonds": 0}, "HSE06_on_that_structure": {"vacuum_step_hafnia_less_silica_eV": -1.326, "slab_gap_eV": 5.079}, "structure_from_the_learned_potentials": {"cell_angstrom": [10.5, 10.5, 29.0], "elements": "O O O O Si O O Si O O O Si O O Si O O Si O O O O O O O O O O Si O Si O Si O O Si O Si O O O O Si O Si O O Si O O Si Si Si O O Si O O O O O Si Si O Si Si O Si Si Si O O O O O O O O O O O Hf Hf O Hf Hf O O O O O O O O O O O O O Hf O Hf O Hf O O O Hf O O O O Hf O O O O O Hf O Hf O Hf Hf Hf Hf Hf Hf Hf Hf O O O Hf Hf O O Hf O O O Hf O Hf O O La La O Mg O La O Mg O O O O La La La O O", "tags": "1011110101001111001100110100100110001000100101010101011100000001010010011121111122212121112221212222221212111222111122121121111121221222222211121111111111111111111", "positions_angstrom": [[0.826, 1.718, 10.094], [8.316, 8.392, 5.526], [6.627, 5.51, 10.796], [3.659, 1.869, 13.008], [8.173, 4.391, 14.209], [0.3, 3.084, 12.227], [6.318, 6.711, 5.347], [4.743, 2.226, 11.886], [1.421, 1.264, 5.601], [6.587, 0.308, 10.051], [6.534, 1.057, 6.026], [5.37, 5.598, 6.039], [4.173, 9.566, 10.301], [4.25, 5.2, 9.742], [8.653, 8.748, 11.656], [7.19, 5.469, 14.938], [9.181, 1.003, 5.667], [1.27, 0.757, 8.898], [7.732, 9.995, 12.266], [8.795, 1.56, 11.219], [0.269, 9.429, 5.802], [5.67, 9.144, 5.834], [7.972, 7.378, 12.179], [3.179, 7.527, 8.972], [2.613, 5.385, 7.642], [8.359, 4.811, 12.633], [7.86, 4.992, 8.203], [8.038, 2.604, 7.384], [5.069, 5.27, 11.144], [3.978, 0.631, 5.802], [2.709, 4.539, 6.258], [9.114, 6.029, 10.296], [2.78, 8.695, 10.062], [3.137, 3.019, 6.555], [5.168, 0.045, 8.099], [8.206, 8.943, 8.426], [1.61, 9.759, 9.567], [0.126, 0.5, 6.185], [1.202, 4.577, 5.666], [2.591, 0.856, 7.971], [9.677, 4.108, 14.777], [9.595, 8.329, 7.848], [6.825, 8.054, 6.108], [4.582, 6.397, 12.137], [2.78, 1.459, 6.47], [4.444, 1.643, 10.372], [8.992, 4.563, 5.864], [8.017, 5.901, 11.508], [10.44, 6.802, 5.873], [6.271, 1.594, 12.277], [10.389, 5.257, 6.346], [0.257, 9.032, 13.889], [3.793, 6.082, 8.483], [10.09, 8.929, 12.364], [9.498, 3.578, 9.84], [7.386, 0.833, 11.351], [3.939, 5.173, 5.37], [8.042, 10.459, 7.861], [7.034, 8.044, 7.737], [0.086, 0.824, 7.797], [4.993, 6.322, 7.44], [9.786, 8.22, 6.232], [7.77, 4.099, 6.854], [8.466, 8.893, 10.041], [9.235, 4.966, 9.073], [5.01, 0.278, 9.672], [6.305, 4.276, 6.195], [5.329, 0.082, 6.476], [10.138, 2.528, 10.898], [7.97, 1.132, 6.749], [10.423, 5.112, 7.981], [2.448, 8.025, 11.469], [5.731, 1.096, 15.575], [2.743, 5.523, 18.784], [5.648, 7.164, 23.599], [9.52, 6.968, 19.946], [4.255, 3.625, 20.034], [4.902, 9.063, 17.714], [4.851, 0.127, 19.973], [10.168, 10.38, 14.619], [8.411, 1.912, 21.836], [1.691, 8.909, 23.225], [4.277, 0.161, 22.126], [7.355, 9.482, 18.716], [9.524, 3.662, 22.126], [4.898, 5.488, 19.325], [5.689, 5.407, 21.643], [2.027, 7.482, 17.038], [0.027, 9.072, 17.609], [4.989, 5.813, 17.238], [8.09, 7.158, 23.651], [2.838, 0.16, 23.649], [3.162, 5.411, 21.837], [2.4, 0.226, 16.599], [0.397, 7.162, 23.597], [3.486, 3.693, 16.307], [5.648, 3.66, 23.6], [0.44, 8.908, 21.64], [2.839, 3.66, 23.653], [1.69, 5.41, 23.225], [8.089, 0.16, 23.649], [6.943, 8.909, 23.226], [3.1, 6.081, 14.549], [1.691, 1.908, 23.225], [9.868, 1.756, 17.485], [0.439, 5.411, 21.639], [10.333, 5.559, 18.029], [2.967, 5.707, 16.559], [6.641, 6.803, 19.272], [3.161, 1.911, 21.836], [8.413, 8.909, 21.836], [8.41, 5.411, 21.835], [10.202, 3.729, 16.767], [1.77, 0.966, 19.002], [4.891, 3.832, 11.842], [1.24, 3.411, 18.403], [8.089, 3.662, 23.652], [5.689, 1.902, 21.643], [3.378, 7.552, 13.217], [0.438, 1.901, 21.641], [2.563, 2.162, 17.382], [6.497, 4.194, 19.036], [6.941, 1.908, 23.227], [5.805, 8.683, 19.596], [6.236, 0.076, 17.281], [0.943, 5.106, 19.571], [5.571, 2.124, 19.553], [8.257, 5.621, 18.786], [4.276, 3.661, 22.129], [10.495, 1.781, 19.421], [2.839, 7.16, 23.65], [5.689, 8.908, 21.642], [9.605, 0.159, 20.031], [9.527, 0.161, 22.124], [6.942, 5.41, 23.227], [3.161, 8.91, 21.836], [0.398, 3.662, 23.595], [4.276, 7.162, 22.126], [5.649, 0.161, 23.598], [0.398, 0.16, 23.597], [9.772, 3.757, 19.978], [10.492, 7.268, 16.677], [4.47, 1.749, 17.896], [9.527, 7.161, 22.124], [4.24, 7.348, 20.008], [1.079, 5.162, 15.999], [3.66, 0.161, 14.613], [6.517, 7.401, 15.936], [1.89, 9.042, 13.882], [9.195, 8.922, 19.174], [6.978, 1.684, 18.198], [7.868, 0.729, 14.433], [10.263, 7.747, 14.777], [0.32, 0.323, 16.435], [7.371, 9.596, 15.946], [7.406, 2.984, 14.515], [4.692, 8.671, 14.17], [8.46, 7.002, 17.235], [1.569, 3.788, 13.987], [2.498, 9.262, 18.528], [6.094, 3.504, 16.509], [1.186, 2.389, 15.75], [8.326, 4.221, 17.236]]}, "structure_after_r2SCAN": {"cell_angstrom": [10.5, 10.5, 29.0], "elements": "O O O O Si O O Si O O O Si O O Si O O Si O O O O O O O O O O Si O Si O Si O O Si O Si O O O O Si O Si O O Si O O Si Si Si O O Si O O O O O Si Si O Si Si O Si Si Si O O O O O O O O O O O Hf Hf O Hf Hf O O O O O O O O O O O O O Hf O Hf O Hf O O O Hf O O O O Hf O O O O O Hf O Hf O Hf Hf Hf Hf Hf Hf Hf Hf O O O Hf Hf O O Hf O O O Hf O Hf O O La La O Mg O La O Mg O O O O La La La O O", "tags": "1011110101001111001100110100100110001000100101010101011100000001010010011121111122212121112221212222221212111222111122121121111121221222222211121111111111111111111", "positions_angstrom": [[0.83, 1.729, 10.088], [8.316, 8.392, 5.526], [6.569, 5.695, 10.68], [3.669, 1.89, 12.896], [7.97, 4.557, 14.118], [0.2, 3.092, 12.206], [6.318, 6.711, 5.347], [4.78, 2.281, 11.819], [1.421, 1.264, 5.601], [6.562, 0.242, 10.07], [6.534, 1.057, 6.026], [5.37, 5.598, 6.039], [4.101, 9.612, 10.3], [4.189, 5.209, 9.761], [8.633, 8.796, 11.637], [6.985, 5.659, 14.78], [9.181, 1.003, 5.667], [1.27, 0.757, 8.898], [7.711, 10.022, 12.284], [8.791, 1.52, 11.13], [0.269, 9.429, 5.802], [5.67, 9.144, 5.834], [7.97, 7.427, 12.162], [3.204, 7.558, 8.914], [2.613, 5.385, 7.642], [8.2, 4.836, 12.528], [7.86, 4.992, 8.203], [8.038, 2.604, 7.384], [5.058, 5.33, 11.122], [3.978, 0.631, 5.802], [2.709, 4.539, 6.258], [9.113, 6.047, 10.276], [2.749, 8.698, 9.998], [3.137, 3.019, 6.555], [5.168, 0.045, 8.099], [8.206, 8.943, 8.426], [1.572, 9.748, 9.523], [0.126, 0.5, 6.185], [1.202, 4.577, 5.666], [2.591, 0.856, 7.971], [9.468, 4.319, 14.715], [9.595, 8.329, 7.848], [6.825, 8.054, 6.108], [4.533, 6.414, 12.152], [2.78, 1.459, 6.47], [4.483, 1.706, 10.305], [8.992, 4.563, 5.864], [7.958, 5.98, 11.429], [10.44, 6.802, 5.873], [6.293, 1.633, 12.226], [10.389, 5.257, 6.346], [0.186, 9.159, 13.804], [3.793, 6.082, 8.483], [10.093, 9.013, 12.265], [9.48, 3.565, 9.813], [7.367, 0.814, 11.304], [3.939, 5.173, 5.37], [8.042, 10.459, 7.861], [7.034, 8.044, 7.737], [0.086, 0.824, 7.797], [4.993, 6.322, 7.44], [9.786, 8.22, 6.232], [7.77, 4.099, 6.854], [8.446, 8.913, 10.034], [9.235, 4.966, 9.073], [4.987, 0.289, 9.661], [6.305, 4.276, 6.195], [5.329, 0.082, 6.476], [10.108, 2.512, 10.856], [7.97, 1.132, 6.749], [10.423, 5.112, 7.981], [2.375, 7.981, 11.373], [5.556, 1.275, 15.442], [2.482, 5.699, 18.568], [5.254, 7.379, 23.42], [9.032, 7.285, 19.837], [3.888, 3.834, 19.858], [4.684, 9.288, 17.526], [4.46, 0.319, 19.794], [10.109, 10.53, 14.492], [8.017, 2.127, 21.658], [1.297, 9.124, 23.046], [3.883, 0.376, 21.947], [7.068, 9.682, 18.619], [9.131, 3.877, 21.947], [4.599, 5.696, 19.148], [5.295, 5.622, 21.464], [1.878, 7.718, 16.83], [-0.146, 9.258, 17.505], [4.732, 5.99, 17.044], [7.696, 7.373, 23.473], [2.444, 0.375, 23.471], [2.768, 5.626, 21.659], [2.24, 0.455, 16.421], [0.004, 7.377, 23.418], [3.202, 3.88, 16.114], [5.254, 3.875, 23.422], [0.047, 9.123, 21.462], [2.445, 3.875, 23.474], [1.296, 5.625, 23.046], [7.696, 0.374, 23.471], [6.549, 9.124, 23.048], [2.738, 6.099, 14.332], [1.297, 2.123, 23.047], [9.517, 1.954, 17.306], [0.045, 5.626, 21.46], [10.126, 5.807, 18.057], [2.733, 5.916, 16.402], [6.299, 7.0, 19.048], [2.768, 2.126, 21.658], [8.019, 9.124, 21.658], [8.016, 5.626, 21.656], [9.927, 3.96, 16.702], [1.394, 1.118, 18.765], [4.998, 3.867, 11.805], [0.971, 3.548, 18.316], [7.696, 3.877, 23.474], [5.295, 2.117, 21.465], [3.261, 7.578, 13.132], [0.044, 2.116, 21.462], [2.325, 2.365, 17.233], [6.168, 4.365, 18.92], [6.548, 2.123, 23.049], [5.496, 8.89, 19.436], [6.037, 0.298, 17.166], [0.77, 5.18, 19.475], [5.282, 2.376, 19.398], [7.991, 5.86, 18.717], [3.882, 3.876, 21.951], [10.131, 1.953, 19.241], [2.445, 7.375, 23.472], [5.296, 9.123, 21.464], [9.231, 0.364, 19.862], [9.133, 0.376, 21.945], [6.548, 5.625, 23.049], [2.768, 9.125, 21.657], [0.004, 3.877, 23.416], [3.883, 7.377, 21.948], [5.255, 0.376, 23.42], [0.004, 0.375, 23.418], [9.436, 3.952, 19.807], [10.311, 7.445, 16.588], [4.246, 1.995, 17.722], [9.133, 7.376, 21.945], [3.902, 7.562, 19.823], [0.803, 5.403, 15.994], [3.565, 0.217, 14.505], [6.334, 7.597, 15.841], [1.814, 9.113, 13.781], [8.915, 9.126, 18.978], [6.73, 1.904, 18.099], [7.804, 0.93, 14.391], [10.114, 7.911, 14.688], [0.152, 0.531, 16.337], [7.228, 9.821, 15.861], [7.224, 3.153, 14.458], [4.566, 8.631, 14.193], [8.289, 7.231, 17.137], [1.35, 3.99, 13.949], [2.286, 9.471, 18.372], [5.835, 3.697, 16.355], [0.896, 2.592, 15.709], [8.072, 4.496, 17.141]]}, "run_times": ["melt and quench of 2 cells with the learned potential PET-MAD, 64 runs (163 atoms): 2,056 to 5,463 s each on 4 vCPUs (AMD EPYC, Intel Xeon).", "r²SCAN relaxation, 126 runs (163 atoms): 130 to 1,142 s each on 16 vCPUs (AMD EPYC, Intel Xeon).", "HSE06 single point, 4 runs (163 atoms): 418 to 1,018 s each on 16 vCPUs (AMD EPYC, Intel Xeon)."]}